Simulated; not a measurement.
{"formula": "In2AsP", "space_group": "R3m", "property": "point defect", "of": {"defect": "In vacancy", "site": ["In", "3a", 0, 0, 0]}, "method": {"name": "r²SCAN+rVV10 supercell at one k-point, searched from several starting structures in PBEsol, corrected for its size, and set against HSE06's band edges", "program": "VASP 6.6.1, with our DFT code for the band edges and the permittivity, and pydefect 0.10.1 for the correction", "known_error": "This sort of defect wasn't checked systematically, but donors' levels deeper than 0.1 eV were 0.4 eV from measured ones on average, and anion vacancies' 0.6 eV; formation energies were 0.5 eV off for Schottky and Frenkel pairs, nearly all in halides, and a like calculation of neutral oxygen vacancies was 0.8 eV off."}, "caution": "Some of these results are doubtful; see the notes after them.", "values": {"host_band_gap_eV": 0.83, "stable_charges": [1, -3], "further_charges_may_be_stable": true, "transition_levels": [{"charges": "+1/-3", "above_valence_band_eV": 0.74, "below_conduction_band_eV": 0.08}], "formation_energy_with_fermi_level_at_valence_band_top_eV": {"+1": 1.76, "-1": 3.64, "-2": 4.08, "-3": 4.74}, "formation_energy_with_fermi_level_in_mid_gap_eV": 2.18, "growth_for_these_energies": {"favours_the_defect": "most", "chemical_potentials_from_elements_at_0_K_eV": {"In": -0.7}, "in_equilibrium_with": ["the phases into which the crystal would decompose, in its place", "elemental P", "solid InP from the Materials Project"]}, "opposite_growth": {"chemical_potentials_from_elements_at_0_K_eV": {"In": 0.0}, "in_equilibrium_with": ["the phases into which the crystal would decompose, in its place", "elemental In"], "adds_to_formation_energy_eV": 0.7}, "capture_of_a_carrier": {"charge_before": -3, "captures": "hole", "zero_phonon_line_eV": 0.66, "relaxation_energy_eV": 0.06, "mean_phonon_energy_meV": null, "huang_rhys_factor": null, "classical_barrier_to_nonradiative_capture_eV": null, "emission_peak_if_radiative_eV": 0.6, "emission_width_at_300_K_eV": 0.13}}, "structure": {"cell": {"a": 4.23, "c": 20.728}, "sites": [["In", "3a", 0, 0, 0], ["In", "3a", 0, 0, 0.4955], ["As", "3a", 0, 0, 0.6224], ["P", "3a", 0, 0, 0.1231]], "relaxed_in": "r²SCAN+rVV10", "starting_structure": "a calculated one from the Alexandria database"}, "ground_state": {"method": "r²SCAN+rVV10", "program": "our DFT code", "energy_above_hull_meV_per_atom": 6, "magnetic_order": "none"}, "notes_on_the_results": {"notes": ["Charges from +1 to −3 were calculated, in a supercell of 48 atoms whose images lie 11.2 Å apart. There, at one mean-value k-point, away from Γ, VASP relaxed 30 defect structures with PBEsol, and then, with r²SCAN+rVV10, the best at each charge that the defect held. A relaxation stops, often at its first step in the second functional, once it is predicted to gain under 4 meV more in the first or 8 meV in the second, and that gain is counted. One that runs out of steps may have up to 50 meV left. The size correction (after Kumagai and Oba) uses a static permittivity of 13.9 to 14.0 by axis. Across a direct gap of only 0.54 eV that permittivity may be too large, and so the correction too small. Of two sites it is on the one that is lowest at a charge of −3, by 0.42 eV in PBEsol. Its other charges were started only there, and on another site its levels may differ.", "Aligned by the mean electrostatic potential, HSE06's valence-band top lies 0.18 eV below r²SCAN+rVV10's, and its conduction-band bottom 0.14 eV above r²SCAN+rVV10's, whose gap is 0.51 eV with the supercell's settings. Unless it is said below, a deep level stays put while those edges move, so its depth changes by that edge's shift.", "The level (+1/−3) takes more than one electron at once (negative U), and there the charge 0 lies 0.08 eV higher by a hydrogen-like estimate, −1 lies 0.39 eV higher and −2 lies 0.08 eV higher.", "At a charge of −3, its nearest P (at first 2.55 Å away) moves about 0.25 Å inwards, and its 3 nearest As (at first 2.61 Å away) move about 0.45 Å inwards. At a charge of +1, one As atom nearby moves 2.5 Å, into the empty site, and then has 1 P at 2.39 Å and 2 As at 2.51 Å.", "At a charge of −1 it or the atoms near it can rearrange, but the best such structure that was found misses being stable by 0.39 eV where it comes nearest: one As atom nearby moves 2.2 Å, into the empty site, and then has 1 P at 2.41 Å and 2 As at 2.53 to 2.65 Å.", "These energies put the crystal 6 meV per atom above its competing phases of other formulas, which is within the functional's error, so it is taken as level with them, which narrows the chemical potentials' range or fixes them.", "At a charge of −3 the defect can capture a hole from the valence-band top, which frees 0.66 eV. The atoms then move, by 1.8 amu^½ Å in mass-weighted distance, and give 0.06 eV to phonons, so the emission peaks at 0.60 eV. Of that relaxation, 0.03 eV is the correction for the cell's size, mostly for the ions' polarisation beyond it. The motion and its forces are only those within the cell. They relax too little within the cell for the phonons' energy to be told from noise, but by a classical estimate the band is 0.13 eV wide at half its height at 300 K. As it came, that energy is 19 meV, for a Huang–Rhys factor of 3.3, which is only for information. The two states' parabolas cross 1.4 eV up, which is the classical barrier to capture without light. Any error in HSE06's gap passes into these energies. This capture is at the level (−2/−3), 0.66 eV above the valence-band top and 0.17 eV below the conduction-band bottom. That isn't among the levels above, since the state at a charge of −2 misses being stable by 0.08 eV where it comes nearest. In that state, with one unpaired electron and 35% of the atoms' spin on one As and one P, its nearest P (at first 2.55 Å away) moves about 0.25 Å inwards, and its 3 nearest As (at first 2.61 Å away) move about 0.45 Å inwards. With so little relaxation the barrier can't be told from noise either. In our tests in GaN, this method's emission peaks were 0.15 to 0.9 eV too low.", "At a charge of −1 or above, the vacancy's holes can bond the anions around it in many ways. So further starting structures brought those anions together, or moved one towards the empty site. The most promising new structures, if any, were also relaxed in r²SCAN+rVV10, and count where it finds them clearly lower. A still lower one isn't ruled out. That near the conduction-band bottom, and at so high a charge, (+1/−3) may not lie in the gap at all, given the error of the correction for the cell's size.", "The size correction reaches 1.8 eV, so the energy at a charge of −3 is less sure. At a charge of +1 it has in effect become As on In's site beside a vacancy of As. No barrier to that change was calculated, so a plain vacancy may persist, with other levels. Only the nearest neighbours are listed, so longer bonds may be left out.", "Another form of this crystal is 4 meV per atom lower, so this one may be unstable to a distortion that this supercell can't hold.", "The remaining notes are on the crystal's structure and ground state.", "At its size, the gap in r²SCAN+rVV10 is typically 20 to 40% too narrow, by our tests, and can be under half the real one."]}, "run_times": {"this_property": ["Our DFT code, r²SCAN single point, 2 runs (4 atoms): 6 s (108 k-points) and 7 s (392 k-points) on 4 vCPUs (AMD EPYC).", "Our DFT code, r²SCAN single point with band energies, 5 runs (4 atoms): from 6 s (242 k-points, bands at 19 k-points) to 13 s (242 k-points, bands at 150 k-points) on 4 vCPUs (AMD EPYC), summing to 38 s.", "Our DFT code, HSE06 single point with band energies (4 atoms, 196 k-points, bands at 2 k-points): 26 s on 16 vCPUs (AMD EPYC).", "Our DFT code, r²SCAN DFPT Γ-point phonons, permittivity and Born charges with their ground state (4 atoms, 392 k-points, further k-points of its own for the field's response): 47 s on 16 vCPUs (AMD EPYC).", "pydefect, finite-size charge corrections, 33 runs: 2 to 4 s each on 4 vCPUs, summing to 80 s.", "Its runs, timed or not, include those on the perfect crystal, and any on an element, but not those behind its hull of competing phases."]}}